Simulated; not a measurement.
{"formula": "Sr2MnNi3As4", "space_group": "P-4m2", "property": "electric field gradients and quadrupole couplings", "method": {"name": "r²SCAN", "program": "our DFT code", "known_error": "In our tests on 74 crystals, none a known magnet or with a U, 83 quadrupole couplings lay typically 10% from the measured ones, but small ones can be far off, and in four salts with nearly degenerate d orbitals Fe's Mössbauer splittings were mostly 1.6 to 3 times too large."}, "notes": ["The gradients are for atoms at rest. Vzz is the tensor's principal value of largest size. A coupling is the size of eQVzz/h, for the isotope's tabulated quadrupole moment Q (Stone, IAEA, INDC(NDS)-0833, 2021). A site's number counts its element's sites in the structure's order.", "The gradients are those of the magnetic state, whose order, uneven filling of the orbitals or slight distortion can give a site a gradient or an asymmetry that the structure's symmetry forbids. Where it makes a site's atoms differ, the largest is given. An NQR line leaves out the hyperfine field of that order, which would split it.", "The remaining notes are on the crystal's structure and ground state.", "r²SCAN can give a metal moments that are too large, or that the real one lacks, and can choose the wrong order."], "caution": "Some of these results are doubtful; see the notes after them.", "structure": {"cell": {"a": 4.246, "c": 9.937}, "sites": [["Sr", "2g", 0, 0.5, 0.2588], ["Mn", "1a", 0, 0, 0], ["Ni", "1b", 0.5, 0.5, 0], ["Ni", "2g", 0, 0.5, 0.6111], ["As", "1c", 0.5, 0.5, 0.5], ["As", "1d", 0, 0, 0.5], ["As", "2g", 0, 0.5, 0.8613]], "relaxed_in": "r²SCAN", "starting_structure": "a calculated one from the Alexandria database"}, "values": {"sites": {"Sr": {"Vzz_1e21_V_per_m2": 0.81, "asymmetry": 0.68, "isotope": "87Sr", "quadrupole_coupling_size_MHz": 5.95, "highest_NQR_line_MHz": 0.953}, "Mn": {"Vzz_1e21_V_per_m2": 1.26, "asymmetry": 0.0, "isotope": "55Mn", "quadrupole_coupling_size_MHz": 10.1, "highest_NQR_line_MHz": 3.03}, "Ni1": {"Vzz_1e21_V_per_m2": 0.24, "asymmetry": 0.0, "isotope": "61Ni", "quadrupole_coupling_size_MHz": 0.939, "highest_NQR_line_MHz": 0.469}, "Ni2": {"Vzz_1e21_V_per_m2": -2.63, "asymmetry": 0.2, "isotope": "61Ni", "quadrupole_coupling_size_MHz": 10.3, "highest_NQR_line_MHz": 5.19}, "As1": {"Vzz_1e21_V_per_m2": -14.3, "asymmetry": 0.0, "Vzz_axis": "along c", "isotope": "75As", "quadrupole_coupling_size_MHz": 107, "highest_NQR_line_MHz": 53.6}, "As2": {"Vzz_1e21_V_per_m2": -14.2, "asymmetry": 0.0, "Vzz_axis": "along c", "isotope": "75As", "quadrupole_coupling_size_MHz": 106, "highest_NQR_line_MHz": 53.2}, "As3": {"Vzz_1e21_V_per_m2": -4.68, "asymmetry": 0.01, "Vzz_axis": "at right angles to c", "isotope": "75As", "quadrupole_coupling_size_MHz": 35.2, "highest_NQR_line_MHz": 17.6}}}, "ground_state": {"method": "r²SCAN", "program": "our DFT code", "energy_above_hull_meV_per_atom": 38, "magnetic_order": "ferromagnetic"}, "notes_on_the_results": {"notes": ["By Löwdin's projections, As1's p orbital along the axis of Vzz holds 1.37 electrons, and the two across it 1.13 each on average; As2's p orbital along the axis of Vzz holds 1.36 electrons, and the two across it 1.13 each on average; As3's p orbital along the axis of Vzz holds 1.38 electrons, and the two across it 1.34 each on average. These counts move charge from anions to cations, so they compare only between sites with like neighbours, and to about 0.03 electron. In our tests such counts followed large changes of a gradient, but not always those of about 10%.", "The gradient at Ni1 and Ni2 is less sure than the known error says. In our repeats of gradients over 0.3 × 10²¹ V/m² that passed our other checks, our DFT code's and VASP's sizes differed by over a quarter at 17 of 48 sites of Ni and 12 of 44 of Ir, against 4% of all others.", "At Sr, Mn, Ni1 and Ni2, a coarser mesh of k-points may change the gradient by up to a quarter, or by 0.04 × 10²¹ V/m² where it is small."]}, "run_times": {"this_property": ["Our DFT code, r²SCAN single point with electric field gradients, 2 runs (10 atoms, spin-polarised): 59 s (1,024 k-points) and 2.2 min (2,250 k-points) on 16 vCPUs (AMD EPYC).", "Our DFT code, r²SCAN single point (10 atoms, 512 k-points, spin-polarised): 49 s on 16 vCPUs (AMD EPYC).", "Together these used 65 vCPU-minutes."]}}